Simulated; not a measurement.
{"formula": "Mn3Se4", "space_group": "P-1", "property": "Bader charges", "method": {"name": "r²SCAN, with Bader's analysis of the density", "program": "our DFT code", "known_error": "In our tests on over 100 crystals, our DFT code's and VASP's mean charges of an element differed by 0.01 e in the median, and by about 0.3 e at most, in perchlorates, where our DFT code's match a calculation with all the electrons."}, "notes": ["A Bader charge is not an oxidation state: in a salt it's usually smaller, and in an alloy it also counts how the atoms share the space.", "Our own script averages the atoms' charges, and gives any maximum of the density on a bond between two like atoms of a non-metal or metalloid to those atoms.", "Electrons between the atoms, as in an electride, count as an atom's unless the density has a maximum there.", "The remaining notes are on the crystal's structure and ground state.", "r²SCAN can give a metal moments that are too large, or that the real one lacks, and can choose the wrong order.", "r²SCAN's large moments on Mn made several metals' volumes over 5% too large in our tests."], "caution": "The crystal's structure or ground state is in some doubt; see the notes after the results.", "structure": {"cell": {"a": 3.88, "b": 6.433, "c": 6.755, "alpha": 64.99, "beta": 76.11, "gamma": 84.29}, "sites": [["Mn", "1a", 0, 0, 0], ["Mn", "2i", 0.3147, 0.2932, 0.4634], ["Se", "2i", 0.1086, 0.4485, 0.7535], ["Se", "2i", 0.3885, 0.0325, 0.2634]], "relaxed_in": "r²SCAN", "starting_structure": "a calculated one from the Open Quantum Materials Database"}, "values": {"mean_charges_e": {"Mn": 1.18, "Se": -0.88}, "mean_basin_volumes_Å3": {"Mn": 11.9, "Se": 28.2}}, "ground_state": {"method": "r²SCAN", "program": "our DFT code", "energy_above_hull_meV_per_atom": 24, "magnetic_order": "antiferromagnetic", "kind_of_order_is_decided_in_this_method": false}, "notes_on_the_results": {"notes": ["The remaining notes are on the crystal's structure and ground state.", "The crystal's relaxation began in space group C2/m with 7 atoms in the primitive cell, and didn't keep that symmetry.", "The magnetic order is undecided, since the lowest states are too close to rank with confidence.", "Against the structure on which the magnetic orders were first compared, the lowest one's relaxation strains the crystal by up to 9.0% and shifts atoms by up to 0.18 Å.", "The ground state's bands, in r²SCAN, touch or overlap only slightly, and that functional can close a real gap."]}, "run_times": {"this_property": ["Our DFT code, r²SCAN single point with Bader charges (14 atoms, 384 k-points, spin-polarised): 2.6 min on 16 vCPUs (AMD EPYC)."]}}